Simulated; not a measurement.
{"formula": "K2AuOH", "space_group": "P2_1/m", "property": "Mössbauer parameters", "of": {"nucleus": "197Au"}, "method": {"name": "r²SCAN", "program": "dft", "known_error": "Those of linear gold(I) were 11 to 38% too small, and those of square-planar gold(III) up to 1.9 mm/s off, most of all where the measured one is near zero."}, "notes": ["Spin–orbit coupling is left out, which can move the gradients at and beside Au. In our tests it moved some heavy elements' by next to nothing, and Bi's in Bi₂Se₃ by over half.", "The line was fitted to shifts from −1.47 to +2.45 mm/s, so one outside that range may be further off.", "The remaining notes are on the crystal's structure and ground state.", "In our tests on compounds of Rh, Ir, Pd, Pt or Au with oxygen or a halogen, the gap in r²SCAN was typically 30 to 50% narrower than HSE06's, which may itself be too wide."], "values": {"sites": {"Au": {"isomer_shift_mm_per_s": null, "quadrupole_splitting_mm_per_s": -0.62, "Vzz_1e21_V_per_m2": -5.65, "asymmetry": 0.51, "Vzz_axis": "along b"}}}, "structure": {"cell": {"a": 6.792, "b": 4.125, "c": 8.715, "beta": 108.63}, "sites": [["K", "2e", 0.1985, 0.25, 0.3784], ["K", "2e", 0.2069, 0.25, 0.9669], ["Au", "2e", 0.668, 0.25, 0.2977], ["O", "2e", 0.8117, 0.25, 0.8289], ["H", "2e", 0.6614, 0.25, 0.7888]], "relaxed_in": "r²SCAN", "starting_structure": "a calculated one, made by putting other elements into a structure from the Materials Project or the Crystallography Open Database and relaxing it with the learned potential PET-OMat"}, "ground_state": {"method": "r²SCAN", "program": "dft", "energy_above_hull_meV_per_atom": 30, "magnetic_order": "none"}, "notes_on_the_results": {"notes": ["The parameters are for atoms at rest. Velocities are for the γ ray of 77.3 keV. The splitting has the sign of eQVzz, for the ground level's tabulated quadrupole moment Q of +547 mb (Stone, IAEA, INDC(NDS)-0833, 2021).", "At Au the isomer shift comes out as +8.32 mm/s.", "By Löwdin's projections in the DFT code, Au's d orbitals hold 9.95 electrons, and dxy + dx²−y² − (dxz + dyz)/2 − dz² is 0.00, with z along the axis of Vzz. These counts move charge from anions to cations, so they compare only between sites with like neighbours, and to about 0.03 electron. A positive imbalance makes Vzz more positive, but uneven p orbitals, which aren't counted, often outweigh it.", "The isomer shift is against a source in Pt, from the density at the nucleus by a straight line that is fitted to the measured shifts of 12 sites. It misses those by nearly a fifth of their range, so the shift isn't given as a value."]}, "run_times": {"this_property": ["r²SCAN single point with electric field gradients (10 atoms, 168 k-points): 13 s on 4 vCPUs (Intel Xeon).", "r²SCAN single point (10 atoms, 168 k-points): 32 s on 4 vCPUs (Intel Xeon).", "Together these used 3.0 vCPU-minutes."]}}